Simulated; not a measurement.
{"formula": "Ta6MoIr", "space_group": "I4/mmm", "property": "surface energy and work function", "of": {"face": "(1 0 1)", "termination": "half a plane of Ir, with Ta at 0.52 Å beneath it as cut"}, "method": {"name": "r²SCAN on a slab", "program": "dft", "known_error": "In our r²SCAN tests, work functions were 0.2 eV too low on average and up to 0.7 (37 faces of 16 crystals), and five elements' mean surface energies within 21% of measurement; compounds' are untested."}, "notes": ["The surface stress is rough: in our test on one face of a metal, it went from 0.8 to 1.9 N/m with the mesh and the thickness.", "The cut leaves half of one plane on each side, and a face that ends in a whole plane can have very different values.", "The cut breaks 34.6 Ta–Ta (2.83 to 3.22 Å), 15.7 Ta–Ir (2.78 to 3.32 Å), 6.3 Mo–Ir (3.22 Å) and 6.3 Ta–Mo (2.78 Å) bonds per nm², for the two new faces together.", "The slab is bare and stoichiometric. A learned potential (PET-OMat) chose its cut and starting positions, from which r²SCAN relaxed it. A reconstruction may have been missed, and no other thickness was tried.", "The values leave out spin–orbit coupling."], "structure": {"cell": {"a": 4.549, "c": 13.212}, "sites": [["Ta", "4e", 0, 0, 0.2485], ["Ta", "8g", 0, 0.5, 0.1213], ["Mo", "2a", 0, 0, 0], ["Ir", "2b", 0, 0, 0.5]], "relaxed_in": "r²SCAN", "starting_structure": "a calculated one from the Alexandria database", "slab": {"atoms": 48, "thickness_A": 12.9, "surface_cell": {"a": 4.55, "b": 13.97, "gamma": 90.0}}}, "values": {"surface_energy_J_per_m2": 3.24, "work_function_eV": 4.29, "tensile_surface_stress_averaged_over_directions_N_per_m": 3.2, "outer_atoms_move_out_from_slab_middle_A": {"Ir": -0.33}}, "ground_state": {"method": "r²SCAN", "program": "dft", "energy_above_hull_meV_per_atom": 17, "magnetic_order": "none"}, "notes_on_the_results": {"notes": ["Another cut of this face gives 3.1 J/m², as the mean of its two sides.", "Another cut of this face gives 3.17 J/m², as the mean of its two sides."]}, "run_times": {"this_property": ["The learned potential PET-OMat, first guess at the structure, which DFT may not use (8 atoms): 11 s on 4 vCPUs (AMD EPYC).", "The learned potential PET-OMat, screening and relaxations of candidate slabs, 3 runs (at most 112 atoms): from 29 s (1 face) to 2.5 min (14 faces) on 16 vCPUs, summing to 3.4 min.", "r²SCAN relaxation in a fixed cell, 6 runs (cell with vacuum, 6 steps): from 20 s (16 atoms, 64 k-points) to 3.2 min (48 atoms, 24 k-points) on 16 vCPUs, summing to 7.0 min.", "r²SCAN single point, 9 runs: from 14 s (8 atoms, 2,304 k-points) to 3.1 min (8 atoms, 2,349 k-points) on 16 vCPUs, summing to 9.4 min.", "r²SCAN single point, 2 runs: 67 s (16 atoms, 144 k-points, cell with vacuum) and 75 s (8 atoms, 1,440 k-points) on 4 vCPUs (Intel Xeon).", "Together these used 5.5 vCPU-hours.", "These runs were for 6 cuts of its faces together."]}}